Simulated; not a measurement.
{"formula": "Dy2OS2", "space_group": "Pnma", "property": "self-trapping of a carrier as a small polaron", "of": {"carrier": "electron"}, "method": {"name": "r²SCAN supercell at one k-point, searched from several distortions in PBEsol, with the carrier's self-interaction avoided by taking its energy from an orbital of the distorted, neutral cell and its forces from a run with a twentieth of it, and corrected for the cell's size", "program": "VASP 6.6.1, with our DFT code for the permittivities, and pydefect 0.10.1 for the correction", "known_error": "In 34 cases in oxides and halides, of which only three were free holes, it agreed with measurement on whether a carrier traps itself."}, "notes": ["A starting distortion around a single atom was calculated for Dy, and for no other element. The 4f shell of Dy is frozen, so the electron can't go into it here. If it does in the real crystal, it is trapped more deeply.", "The remaining notes are on the crystal's structure and ground state.", "Dy is calculated as trivalent, with its 4f electrons held in the core, so their moment and levels are left out. Its PAW file is pslibrary's, regenerated with an added f projector that was set by agreement with VASP.", "The gap in r²SCAN is usually too narrow, but the 4f levels that are left out, above all Pr's and Tb's, can really lie inside a wide gap, and make the real one narrower still."], "caution": "Some of these results are doubtful; see the notes after them.", "structure": {"cell": {"a": 15.536, "b": 3.796, "c": 6.727}, "sites": [["Dy", "4c", 0.0408, 0.25, 0.2054], ["Dy", "4c", 0.1645, 0.25, 0.7557], ["O", "4c", 0.0307, 0.25, 0.8689], ["S", "4c", 0.3187, 0.25, 0.5454], ["S", "4c", 0.4004, 0.25, 0.0133]], "relaxed_in": "r²SCAN", "starting_structure": "a measured one from the Crystallography Open Database"}, "values": {"trapping_energy_eV": 0.0}, "ground_state": {"method": "r²SCAN", "program": "our DFT code", "energy_above_hull_meV_per_atom": 12, "magnetic_order_without_4f_moments": "none"}, "notes_on_the_results": {"notes": ["The supercell has 80 atoms, and its images lie 10.1 Å apart. In that cell, at one mean-value k-point, away from Γ, VASP relaxed three starting distortions with PBEsol, and then with r²SCAN the lowest that stayed localised. In r²SCAN, at that k-point, the undistorted cell's lowest empty orbital is 87% on Dy and 11% on S, counting only what lies within spheres about the atoms, which would miss much of it if it is s-like. The electron's level is the energy of the lowest empty orbital of the distorted, neutral cell.", "A localised electron is only metastable, and costs 0.29 eV more than a free one at the conduction-band bottom. So the trapping energy is given as 0. Its level lies 0.05 eV below that edge, and the distortion costs 0.34 eV.", "31% of its orbital is on one Dy, with 30% in all on two more Dy nearby. The first Dy's bond to O, of 2.21 Å, hardly changes, and its 5 bonds to S, of 2.69 to 2.78 Å, lengthen by 0.03 Å.", "These energies already include pydefect's correction for the cell's small size, mostly for the ions' polarisation beyond it. It lowers the electron's energy by 0.16 eV and deepens its level by 0.33 eV, but those parts depend on the supercell, and only the totals belong to the crystal. The correction uses a high-frequency permittivity of 5.2 to 5.9 by axis, and a static permittivity of 15.3 to 18.1 by axis.", "Another form of this crystal is 3 meV per atom lower, so this one may be unstable to a distortion that this supercell can't hold."]}, "run_times": {"this_property": ["Our DFT code, r²SCAN single point (20 atoms, 24 k-points): 19 s on 4 vCPUs (Intel Xeon).", "Our DFT code, r²SCAN DFPT Γ-point phonons, permittivity and Born charges with their ground state (20 atoms, 40 k-points, 384-point k-mesh for the field's response in a reduced basis): 12 min on 16 vCPUs (AMD EPYC).", "pydefect, finite-size charge corrections, 4 runs: 2 to 4 s each on 4 vCPUs (AMD EPYC), summing to 12 s."]}}